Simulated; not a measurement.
{"formula": "Sr2ScGaSe5", "space_group": "Cmc2_1", "property": "lattice thermal conductivity", "of": {"temperature_K": 300}, "method": {"name": "the phonons' Boltzmann equation with three-phonon, four-phonon and isotope scattering, and wave-like tunnelling between branches, on forces from r²SCAN+rVV10", "program": "The DFT code, phono3py 4.13 and FourPhonon 1.3, with our own scripts for the force constants", "known_error": "In our test of r²SCAN near 300 K on 44 crystals that are bonded in three dimensions, it lay typically 13% above single crystals' measured values and 50% above polycrystals', and one in ten was off by a factor of 2."}, "notes": ["The crystal is taken as perfectly ordered, and any mixing of its elements on one kind of site, as in a solid solution, would usually lower the conductivity, and greatly if their masses differ widely.", "The conductivity is a mean over directions, for the perfect lattice as it is at 0 K, whether or not that survives to this temperature.", "The force constants were fitted to the forces in 78 randomly displaced supercells, with Born charges found by perturbation theory with r²SCAN.", "The strongest bonds set the cubic forces' share, which says little of a loosely held atom.", "The carriers' medians are weighted by the heat that each mode carries, and that of the free path needn't be the product of the other two. These medians follow whichever modes still carry the heat, so more scattering can raise them.", "The carriers' speed along a direction is only its part that way, and the figures that name no direction are of the mean.", "Branches are counted from the lowest at each wavevector.", "The phonons' mesh has 390 wavevectors, and a listed mode's share of the heat is that of all its equivalent wavevectors together. The modes nearest Γ also stand for the longer waves that the mesh misses, so their shares, and those of the lowest frequencies, depend on the mesh.", "Tunnelling between branches is in the conductivity, and is left out of the shares of the heat and of the medians.", "An element's sites are numbered in the order in which the structure lists them.", "Wavevectors q are in the reciprocal axes of the conventional cell.", "The remaining notes are on the crystal's structure and ground state.", "The gap in r²SCAN+rVV10 is typically 20 to 30% too narrow, by our tests."], "structure": {"cell": {"a": 4.007, "b": 18.112, "c": 12.685}, "sites": [["Sr", "4a", 0, 0.119, 0], ["Sr", "4a", 0, 0.1292, 0.3636], ["Sc", "4a", 0, 0.2091, 0.6585], ["Ga", "4a", 0, 0.4404, 0.2501], ["Se", "4a", 0, 0.0491, 0.6397], ["Se", "4a", 0, 0.2924, 0.0183], ["Se", "4a", 0, 0.3112, 0.3098], ["Se", "4a", 0, 0.3522, 0.679], ["Se", "4a", 0, 0.4982, 0.9126]], "relaxed_in": "r²SCAN+rVV10", "starting_structure": "a calculated one from the Alexandria database"}, "values": {"conductivity_W_per_m_K": 2.1, "conductivity_by_axis_W_per_m_K": {"a": 3.7, "b": 1.1, "c": 1.5}, "isotopically_pure_conductivity_W_per_m_K": 2.1, "conductivity_in_100_nm_grains_W_per_m_K": 1.6, "conductivity_by_axis_within_one_100_nm_grain_W_per_m_K": {"a": 3.0, "b": 0.77, "c": 1.1}, "frequency_below_which_heat_is_carried_in_100_nm_grains_cm-1": {"50%": 54, "90%": 137}, "percent_of_heat_by_the_lowest_three_branches_in_100_nm_grains": 44, "lattice_thermal_diffusivity_mm2_per_s": 1.4, "isochoric_heat_capacity_MJ_per_m3_K": 1.55, "heat_carriers": {"median_free_path_nm": 20, "median_speed_km_per_s": 1.9, "median_lifetime_ps": 9.3, "percent_of_heat_capacity_that_carries_half_the_heat": 1.3}, "heat_carriers_along_the_best_direction": {"median_speed_km_per_s": 1.4, "median_lifetime_ps": 6.9, "percent_of_heat_capacity_that_carries_half_the_heat": 1.9}, "heat_carriers_along_the_worst_direction": {"median_speed_km_per_s": 1.6, "median_lifetime_ps": 18, "percent_of_heat_capacity_that_carries_half_the_heat": 0.18}, "frequency_below_which_heat_is_carried_cm-1": {"50%": 43, "90%": 117}, "percent_of_heat_by_frequency_cm-1": {"0 to 20": 15, "20 to 40": 31, "40 to 60": 19, "60 to 80": 13, "80 to 100": 8, "100 to 120": 4, "120 to 140": 2, "140 to 160": 2, "160 to 180": 0, "over 180": 5}, "percent_of_heat_by_branch": {"1": 19, "2": 19, "3": 18, "4": 7, "5": 5, "6": 3, "7 to 54": 30}, "modes_that_carry_the_most_heat": [{"branch": 3, "at": "q = (1/13, 0, 0)", "equivalent_wavevectors": 2, "frequency_cm-1": 30, "speed_km_per_s": 4.5, "lifetime_ps": 29, "percent_of_heat": 3.0}, {"branch": 2, "at": "q = (1/13, 0, 1/5)", "equivalent_wavevectors": 4, "frequency_cm-1": 19, "speed_km_per_s": 2.3, "lifetime_ps": 66, "percent_of_heat": 2.8}, {"branch": 3, "at": "q = (0, 0, 1/5)", "equivalent_wavevectors": 2, "frequency_cm-1": 20, "speed_km_per_s": 3.6, "lifetime_ps": 48, "percent_of_heat": 2.4}, {"branch": 3, "at": "q = (1/13, 1/3, 0)", "equivalent_wavevectors": 4, "frequency_cm-1": 37, "speed_km_per_s": 4.1, "lifetime_ps": 16, "percent_of_heat": 2.1}, {"branch": 2, "at": "q = (1/13, 1/3, 1/5)", "equivalent_wavevectors": 8, "frequency_cm-1": 25, "speed_km_per_s": 2.3, "lifetime_ps": 29, "percent_of_heat": 2.1}, {"branch": 3, "at": "q = (0, 1/3, 1/5)", "equivalent_wavevectors": 4, "frequency_cm-1": 31, "speed_km_per_s": 3.5, "lifetime_ps": 21, "percent_of_heat": 2.0}, {"branch": 3, "at": "q = (1/13, 0, 1/5)", "equivalent_wavevectors": 4, "frequency_cm-1": 37, "speed_km_per_s": 4.3, "lifetime_ps": 12, "percent_of_heat": 1.7}, {"branch": 2, "at": "q = (0, 1/3, 0)", "equivalent_wavevectors": 2, "frequency_cm-1": 15, "speed_km_per_s": 2.4, "lifetime_ps": 61, "percent_of_heat": 1.6}], "heat_capacity_weighted_anharmonic_linewidth_percent_of_frequency": 1.6, "cubic_forces_at_classical_thermal_displacements_percent_of_harmonic": 20, "four_phonon_percent_of_heat_carrying_phonons_scattering": 8, "tunnelling_percent_of_conductivity": 9}, "ground_state": {"method": "r²SCAN+rVV10", "program": "dft", "energy_above_hull_meV_per_atom": 8, "magnetic_order": "none"}, "notes_on_the_results": {"notes": ["The conductivity would be 9% higher without four-phonon scattering, and 2% lower in the relaxation-time approximation.", "Our own correction for the longest sound waves, which phono3py's mesh samples poorly, gives 11% of the conductivity.", "The grains' walls are taken to scatter every phonon. The conductivity in grains includes 0.18 W/(m K) of tunnelling, which was calculated again with the walls' scattering added to the modes' widths. The values by axis within one grain include tunnelling.", "Tunnelling isn't calculated again for the mean values without four-phonon scattering and with one isotope of each element, but is held at 0.18 W/(m K).", "By the fitted force constants, the lowest optical mode at Γ is 42 cm⁻¹, with 59% of its kinetic energy on Se (22% on Se1 and 15% on Se2) and 26% on Sr (14% on Sr2 and 13% on Sr1); and the lowest mode of the waves that double the cell, at q = (0, 0, 1/2), is 28 cm⁻¹, moving the atoms mostly along b, with 56% of its kinetic energy on Se (12% on Se1 and 12% on Se2) and 27% on Sr (14% on Sr2 and 13% on Sr1). Under 40 cm⁻¹ the fit can be off by tens of cm⁻¹, and can hide a weak instability. A mode can be low because its atoms are heavy, so these shares needn't show which atom is held most loosely.", "A separate calculation of its harmonic spectrum, by frozen waves, found no imaginary mode at its own wavevectors."]}, "run_times": {"this_property": ["Drawing of randomly displaced supercells: 2 s on 4 vCPUs (AMD EPYC).", "r²SCAN+rVV10 single point, 82 runs: from 13 s (72 atoms, 4 k-points) to 2.2 min (90 atoms, 12 k-points) on 16 vCPUs, summing to 49 min.", "r²SCAN DFPT permittivity and Born charges with their ground state (18 atoms, 40 k-points, further k-points of its own for the field's response): 77 s on 16 vCPUs (AMD EPYC).", "phono3py and FourPhonon, phonon Boltzmann transport with three-phonon scattering and randomly sampled four-phonon processes, after a fit of force constants to given forces (18 atoms, 390 three-phonon q-points): 6.6 min on 16 vCPUs (AMD EPYC).", "Together these used 15 vCPU-hours."]}}